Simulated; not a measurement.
{"step": "TiBr* → Ti* + Br*", "face": "C49-TiSi₂(021)", "about": "Part of a network of reactions for the thermal atomic layer deposition of TiSi2 on itself. The slab was cut from the crystal at rev-vdW-DF2's lattice (a = 3.537, b = 13.585, c = 3.572 Å), and is 8.6 Å thick, with its lowest 56% of atoms held and Si outermost. In rev-vdW-DF2 it had the lowest surface energy, by only 0.1%, of 34 endings of 9 low-index faces that aren't polar, each in its smallest cell, at chemical potentials midway between those of the film's equilibria with its two neighbouring solids. In rev-vdW-DF2's tests of this slab with Cl, CO and an adatom, a finer k-mesh than the energies' moved an energy of adsorption by up to 0.010 eV (0.7%), a wider cell (where the site was the same) by 0.01 eV (0.8%), and more held layers by 0.04 eV (3.3%), where the percentages are of those energies' mean size. By rev-vdW-DF2's static energies this ending would take up more Si even at the film's Si-poor limit, so a lone fragment here binds to a face that would probably be partly covered. The solid TiSi2 of a cycle's reactions is the usual form, against which this one's static energy is -0.015 eV an atom in rev-vdW-DF2. The film is taken to be this form of the crystal, though it may grow in another, or be amorphous.", "method": "Plane-wave PAW DFT in our DFT code. rev-vdW-DF2 made the structures and vibrations, from starts that learned potentials proposed, and r²SCAN+rVV10, optB88-vdW and RPBE are single points on those structures. optB88-vdW is close kin to rev-vdW-DF2, so their agreement shows little, and RPBE has no dispersion, so it binds large fragments too weakly. A star marks what is adsorbed. Each fragment is alone in its cell on a clean face, where a film that grows is crowded and rough. Energies are electronic, with no zero-point energy unless they say so. The slab is Ti30Si60, with its lowest 50 atoms held, in a cell of 1.36 nm² by 25 Å, with a dipole correction. Its k-mesh is 2×2 shifted for structures and 3×3 for energies, which are extrapolated from a Gaussian smearing of 0.2 eV. Each energy had a search for lower electronic states. rev-vdW-DF2's also tested for a magnet, and the other methods have spin only where it found one. Wavenumbers are with the slab held still, so by the reduced mass the stretch of a bond to one of its atoms is too low, by up to about half where that atom is much the lighter. Reactants and products are each at their lowest found, and apart, from runs that aren't among those timed here. Atoms count as bonded within 1.22 times the sum of their covalent radii plus 0.1 Å, and hollows of different stacking aren't told apart.", "search": "The learned potential PET-MAD began 18 scans and 40 guesses with the bonds half made, and refined the lowest, which it also tried at 24 other places. Another learned potential climbed from 32 copies of the lowest tops. DFT tried 2 of the lowest paths, and a lower one may exist. Moves between sites and conformers are taken to be faster than the step. One calculator jumped between all these structures, which is the likely cause of any warning on its trajectory's energy.", "known_errors": ["Against 15 barriers of small molecules on Ru, Rh, Ir and NiAl, derived from measurements (three are those of functionals that match molecular beams, one of them RPBE), the mean absolute error was 0.41 eV (46% of the mean size) in rev-vdW-DF2, 0.50 (55%) in r²SCAN+rVV10, 0.35 (39%) in optB88-vdW and 0.16 (18%) in RPBE. On average rev-vdW-DF2 put the 7 from the gas 0.56 eV (77%) too low, the 5 splittings on the surface 0.29 eV (31%) too low and the 3 recombinations 0.28 eV (22%) too high. In rev-vdW-DF2, 29 differences between them of over 0.2 eV (0.87 on average) were 58% off, and 86% had the right sign. So rev-vdW-DF2 missed our pass mark (0.2 eV and 25%, with differences under 50% off and 85% right in sign). RPBE met it. Trends between faces are barely tested. No measured case had a halogen, a precursor or a large ligand, or was on Mo or a silicide.", "In all 26 whole reactions that were checked against tabulated enthalpies (of metal halides, carbonyls and RuO₄), all four methods put the way from the gaseous precursor to the film too far uphill, by a mean 1.6 to 1.9 eV a molecule (47% to 57% of the mean size). Their spread doesn't show this error, and how it's shared among the steps is unknown.", "A random 162 steps were searched again on PET-MAD alone, about three times as hard and from another seed. In rev-vdW-DF2 its top was over 0.1 eV lower (about 14% of a typical barrier) in 24, and that much higher in 11. Only 10 of the lower ones were converged saddles that lead to the products, and those were at most 0.5 eV lower.", "As a test of the program alone, VASP made r²SCAN+rVV10 single points on the same structures for 1099 steps of smaller fragments without spin. Its barriers differed from our DFT code's by a mean 0.004 eV (0.6% of their mean size), and by at most 0.03."], "outcome": "The top is a saddle that was converged on DFT's forces, with a negative curvature along its mode. DFT relaxations from its two sides gave the structures before and after it. Those could stop at 0.05 eV/Å, so either may be a shelf and no true minimum.", "top_above_the_reactants_eV": {"rev-vdW-DF2": 1.03, "r²SCAN+rVV10": 1.15, "optB88-vdW": 1.04, "RPBE": 1.34, "range": "0.31 eV, 27% of their mean size (0.12 eV without RPBE)"}, "reaction_energy_eV": {"rev-vdW-DF2": 0.62, "r²SCAN+rVV10": 0.61, "optB88-vdW": 0.7, "RPBE": 0.83, "range": "0.22 eV, 32% of their mean size (0.09 eV without RPBE)", "signs": "agree"}, "rates": {"about": "By transition-state theory, at kT/h over the highest in free energy of the top and the two sides, with no tunnelling, diffusion or count of equivalent paths. Where two fragments meet, a constant is per site, and is to be multiplied by both coverages. The adsorbate's atoms vibrate harmonically on a rigid slab, with imaginary modes and those under 50 cm⁻¹ raised to that, which understates the entropy of what is loosely bound.", "°C": [200, 300, 400], "forward": {"rev-vdW-DF2_zero_point_change_to_the_top_eV": -0.01, "rev-vdW-DF2_prefactor_over_the_top_at_300_°C_per_s": "1.2e+12", "log10_rate_constant_per_s": {"rev-vdW-DF2": [1.2, 3.1, 4.5], "r²SCAN+rVV10": [-0.1, 2.0, 3.5], "optB88-vdW": [1.1, 3.1, 4.4], "RPBE": [-2.1, 0.4, 2.1], "range": [3.3, 2.7, 2.4], "range_without_RPBE": [1.3, 1.1, 1.0]}}, "backward": {"rev-vdW-DF2_zero_point_change_to_the_top_eV": -0.01, "rev-vdW-DF2_prefactor_over_the_top_at_300_°C_per_s": "2.8e+12", "log10_rate_constant_per_s": {"rev-vdW-DF2": [8.2, 9.0, 9.5], "r²SCAN+rVV10": [6.8, 7.8, 8.5], "optB88-vdW": [8.9, 9.6, 10.0], "RPBE": [7.1, 8.0, 8.7], "range": [2.1, 1.8, 1.5], "range_without_RPBE": [2.1, 1.8, 1.5]}}}, "in_rev-vdW-DF2": {"apart": {"TiBr*": "Ti to 4 Si and 2 Ti", "Ti*": "Ti to 4 Si and 2 Ti", "Br*": "Br to 1 Si and 1 Ti"}, "along_the_path": {"before": {"eV_against_the_top_on_the_structures_mesh": -0.98, "parting_Ti1–Br2_Å": 2.37, "bonded": "Ti to 4 Si and 2 Ti"}, "top": {"eV_against_the_top_on_the_structures_mesh": 0.0, "parting_Ti1–Br2_Å": 2.99, "bonded": "Ti to 4 Si and 2 Ti; Br to 1 Ti"}, "after": {"eV_against_the_top_on_the_structures_mesh": -0.17, "parting_Ti1–Br2_Å": 3.8, "bonded": "Ti to 4 Si and 2 Ti; Br to 1 Si and 2 Ti"}}, "at_the_top": {"bonds_to_the_slab_Å": {"Ti1–Si(s)": [2.45, 2.54, 2.57, 2.88], "Ti1–Ti(s)": [2.6, 2.91], "Br2–Ti(s)": [2.63]}, "own_bonds_Å": {"Ti1–Br2": 2.99}, "bader_charge_e": 0.4, "bader_charges_e": {"Ti1": 1.0, "Br2": -0.6}, "work_function_eV": {"clean": 4.95, "with_it": 4.62}, "d_band_centre_of_the_bonded_atoms_when_clean_eV": 1.01, "largest_move_of_a_slab_atom_Å": 1.09, "wavenumbers_cm-1": "49i 82 133 170 197 241", "structure_Å": "Ti1 0.00 0.00 0.56; Br2 -1.29 2.60 1.27; Si(s) -0.20 -0.59 -1.93; Ti(s) 2.37 -0.38 -1.10; Ti(s) -0.38 1.96 -1.10; Si(s) 0.65 -2.32 -0.25; Si(s) -2.29 -0.12 -0.30; Si(s) 2.02 1.98 0.01"}}, "notes_on_the_results": {"doubts": ["The top moves an atom of the slab by 1.09 Å, so it doesn't simply lie on the face as that was cut."]}, "run_times": ["a search for a fragment's poses with the learned potential PET-MAD (92 atoms): 103 s on 16 vCPUs (AMD EPYC).", "a search for a step's saddles with the learned potential PET-MAD (92 atoms): 922 s on 16 vCPUs (AMD EPYC).", "rev-vdW-DF2 search for a saddle and its ends in our DFT code, with the learned potential PET-MAD choosing the steps (92 atoms): 576 s on 16 vCPUs (AMD EPYC).", "rev-vdW-DF2 relaxation of a slab in our DFT code (90 atoms): 52 s on 16 vCPUs (Intel Xeon).", "rev-vdW-DF2 single point on a slab in our DFT code, with a search for lower electronic states, 3 runs (90 to 92 atoms): 31 to 335 s each on 16 vCPUs (AMD EPYC, Intel Xeon).", "r²SCAN+rVV10 single point on a slab in our DFT code, with a search for lower electronic states, 2 runs (90 to 92 atoms): 119 to 137 s each on 16 vCPUs (AMD EPYC).", "optB88-vdW single point on a slab in our DFT code, with a search for lower electronic states, 2 runs (90 to 92 atoms): 33 to 44 s each on 16 vCPUs (AMD EPYC).", "RPBE single point on a slab in our DFT code, with a search for lower electronic states, 2 runs (90 to 92 atoms): 30 to 44 s each on 16 vCPUs (AMD EPYC).", "searches for saddles and their ends with a learned potential, and not DFT (92 atoms): 13 s on one shared H100.", "rev-vdW-DF2 force constants of an adsorbate by finite differences in our DFT code (92 atoms): 451 s on 16 vCPUs (Intel Xeon)."]}